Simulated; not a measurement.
{"formula": "PbBi2Nb2O9", "space_group": "I4/mmm", "property": "spin–orbit splittings at the band edges", "method": {"name": "r²SCAN with spin–orbit coupling", "program": "dft", "known_error": "In our tests on 11 semiconductors with no atom heavier than tellurium, r²SCAN's split-off energies were typically 5% under the measured ones (in Carrier and Wei, arXiv:cond-mat/0403409), while its gaps are usually too narrow, and its spin splittings have had only one test against measurement (Sakano et al., arXiv:1205.3005)."}, "notes": ["The bands, and so the gap, were made self-consistent with spin–orbit coupling, with no atom moved.", "The crystal has an inversion, which with time reversal keeps every level twofold, so no band's spins are split.", "Coordinates of k are in the reciprocal axes of the conventional cell.", "The remaining notes are on the crystal's structure and ground state.", "A real form can lie above another if it is made at high pressure or temperature. DFT can also misrank two forms, as r²SCAN puts rutile above anatase, and hcp Co above bcc.", "The gap in r²SCAN is typically 20 to 30% too narrow, by our tests."], "values": {"r²SCAN_gap_without_the_coupling_eV": 1.65, "r²SCAN_gap_with_the_coupling_eV": 1.65, "valence_top_at": "near k = (0.5, 0, 0.17)", "conduction_bottom_at": "near k = (0, 0, 0.29)", "valence_spin_splitting_meV": 0, "valence_spin_splitting_coefficient_α_eV_Å": 0, "conduction_spin_splitting_meV": 0, "conduction_spin_splitting_coefficient_α_eV_Å": 0}, "measured": ["Measured on PbBi2Nb2O9 (Aurivillius, Cmc21): band gap 2.88 eV (undoped, single-phase).", "Measured on PbBi2Nb2O9 (Cmc21): band gap 2.88 eV."], "structure": {"cell": {"a": 3.917, "c": 24.678}, "sites": [["Pb", "2a", 0, 0, 0], ["Bi", "4e", 0, 0, 0.2007], ["Nb", "4e", 0, 0, 0.4119], ["O", "2b", 0, 0, 0.5], ["O", "4d", 0, 0.5, 0.25], ["O", "4e", 0, 0, 0.3363], ["O", "8g", 0, 0.5, 0.0803]], "relaxed_in": "r²SCAN", "starting_structure": "a calculated one from the Materials Project"}, "ground_state": {"method": "r²SCAN", "program": "dft", "energy_above_hull_meV_per_atom": 29, "magnetic_order": "none"}, "notes_on_the_results": {"notes": ["Without the coupling, neither edge is a threefold level that lies clear of the other bands, so no split-off energy is given.", "The remaining notes are on the crystal's structure and ground state.", "Another structure of this formula, one from the Materials Project in space group Cmc2_1, lies 29 meV per atom below the crystal."]}, "run_times": {"this_property": ["r²SCAN+SOC single point with band energies (14 atoms, 49 k-points, with a search for the band edges over many further k-points): 15 s on 16 vCPUs (AMD EPYC)."]}}